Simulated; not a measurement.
{"formula": "NpOCl3", "space_group": "P4_2/mnm", "property": "Bader charges", "method": {"name": "r²SCAN+rVV10, with Bader's analysis of the density", "program": "our DFT code", "known_error": "In our tests on over 100 crystals, our DFT code's and VASP's mean charges of an element differed by 0.01 e in the median, and by about 0.3 e at most, in perchlorates, where our DFT code's match a calculation with all the electrons."}, "notes": ["Sites are numbered by element in the order of the structure's list, and are given only where an element's atoms differ by 0.05 e or more.", "A Bader charge is not an oxidation state: in a salt it's usually smaller, and in an alloy it also counts how the atoms share the space.", "Our own script averages the atoms' charges, and gives any maximum of the density on a bond between two like atoms of a non-metal or metalloid to those atoms.", "The values leave out spin–orbit coupling.", "The remaining notes are on the crystal's structure and ground state.", "A partly filled 5f shell has several states in r²SCAN, and a calculation can end in one that is up to 0.1 eV per atom above the lowest, with another gap and another ranking of the magnetic orders.", "The ground state's moments on neptunium are the spins alone, without the orbital moments that spin–orbit coupling brings. The real moments on neptunium, and their order, may be quite different, or they may vanish.", "r²SCAN puts the filled 5f levels of neptunium too high and the empty ones too low, so the real gap may be much wider than r²SCAN's, as it was by 1.5 to 2 eV in our tests of three dioxides.", "With spin–orbit coupling a gap in r²SCAN+rVV10 is usually too narrow, so it needn't be nearer the real one than the gap without.", "r²SCAN+rVV10 can choose the wrong magnetic order, or give one to a crystal that really has none."], "caution": "The crystal's structure or ground state is in some doubt; see the notes after the results.", "values": {"mean_charges_e": {"Np": 2.55, "O": -1.0, "Cl": -0.52}, "charges_of_unlike_sites_e": {"Cl1": -0.57, "Cl2": -0.49}, "mean_basin_volumes_Å3": {"Np": 16.7, "O": 15.9, "Cl": 31.7}}, "structure": {"cell": {"a": 11.213, "c": 4.061}, "sites": [["Np", "4f", 0.1322, 0.1322, 0], ["O", "4g", 0.3722, 0.6278, 0], ["Cl", "4g", 0.1081, 0.8919, 0], ["Cl", "8i", 0.1177, 0.3522, 0]], "relaxed_in": "r²SCAN+rVV10", "starting_structure": "a guess, made by putting other elements into another crystal's structure, and relaxing or resizing it with learned potentials"}, "ground_state": {"method": "r²SCAN+rVV10", "program": "our DFT code", "energy_above_hull_meV_per_atom": 65, "magnetic_order": "antiferromagnetic"}, "notes_on_the_results": {"notes": ["The remaining notes are on the crystal's structure and ground state.", "In its magnetic order, a distortion shifts atoms by up to 0.04 Å, which is averaged out in the structure that is given.", "The ground state's band edges weren't searched for again with spin–orbit coupling, so its gap with that may be too wide."]}, "run_times": {"this_property": ["Our DFT code, r²SCAN+rVV10 single point with Bader charges (40 atoms, 54 k-points, spin-polarised): 2.5 min on 16 vCPUs (AMD EPYC)."]}}